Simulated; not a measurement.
{"formula": "Rb2HgSnBr6", "space_group": "R-3", "property": "orbital make-up of the electronic states", "method": {"name": "r²SCAN+rVV10, with Löwdin's projections of the states", "program": "our DFT code", "known_error": "In our tests on 61 crystals, our DFT code and VASP agreed within 0.05 eV on a centre and 1 point on a share nine times in ten, but another choice of orbitals often changes a share by 10 to 60% of itself, and typically moves a centre by 0.1 eV, or by 0.3 for an early metal's d and 0.7 for a metal's p."}, "notes": ["Our DFT code projects the states on free atoms' orbitals, made orthogonal by Löwdin's method, and our own script averages over energy, so counts and shares are approximate.", "A shell's centre is the mean energy of the middle 80% of its filled states, over all its element's atoms, and its marks are the means around their 10% and 90% points. Its count includes its share of the bonds, so a formally empty shell has one too.", "Energies are from the valence-band top, and states are counted down to −17 eV. A shell may have gaps between its marks, so its centre is a mean and needn't be a level. Weight in a distant band can pull a mark far out, and the centre too.", "The shares of the highest filled and the lowest empty state are means over any states that are degenerate with them. Those within 0.3 eV can differ, since a flatter band nearby can outweigh that state.", "These states are calculated without spin–orbit coupling, which would split Br 4p, Hg 5d, Rb 4p and Sn 5p."], "caution": "Some of these results are doubtful; see the notes after them.", "values": {"filled_shells": {"Rb 4p": {"electrons_per_atom": 6.0, "centre_eV": -10.71, "lower_mark_eV": -10.8, "upper_mark_eV": -10.7}, "Hg 5d": {"electrons_per_atom": 10.0, "centre_eV": -6.71, "lower_mark_eV": -7.1, "upper_mark_eV": -5.6}, "Sn 5s": {"electrons_per_atom": 1.9, "centre_eV": -5.45, "lower_mark_eV": -8.7, "upper_mark_eV": -0.4}, "Sn 5p": {"electrons_per_atom": 1.5, "centre_eV": null, "lower_mark_eV": null, "upper_mark_eV": -2.5}, "Br 4p": {"electrons_per_atom": 5.6, "centre_eV": -2.59, "lower_mark_eV": -4.7, "upper_mark_eV": -1.7}}, "shares_within_0.3_eV_of_the_valence_band_top_percent": {"Br 4p": 65, "Sn 5s": 27, "Hg 5d": 4, "Sn 5p": 1, "the rest": 4}, "shares_within_0.3_eV_of_the_conduction_band_bottom_percent": {"Sn 5p": 25, "Br 4p": 24, "Sn 5s": 1, "the rest": 50}, "shares_of_the_highest_filled_state_percent": {"Br 4p": 66, "Sn 5s": 24, "Hg 5d": 5, "the rest": 6}, "shares_of_the_lowest_empty_state_percent": {"Sn 5p": 27, "Br 4p": 20, "the rest": 52}}, "structure": {"cell": {"a": 8.012, "c": 18.754}, "sites": [["Rb", "6c", 0, 0, 0.246], ["Hg", "3a", 0, 0, 0], ["Sn", "3b", 0, 0, 0.5], ["Br", "18f", 0.0069, 0.4335, 0.7494]], "relaxed_in": "r²SCAN+rVV10", "starting_structure": "a calculated one from the Open Quantum Materials Database"}, "ground_state": {"method": "r²SCAN+rVV10", "program": "our DFT code", "energy_above_hull_meV_per_atom": 53, "magnetic_order": "none"}, "notes_on_the_results": {"notes": ["Part of Sn 5p lies far down, among the s bands, which pull its lower mark down to −15.0 eV, and can pull its centre too, which comes out at −5.30 eV, so neither is given as a value.", "The highest energy at which Rb 4p holds most of the states is −10.67 eV, and the next band begins 3.00 eV above that.", "The rest of the states lies in shells that aren't named, such as most elements' outer s, or in no orbital, as between the atoms. At the conduction-band bottom it is so large that the named shells are a poor description. Most metals' empty p shells aren't projected on, so their neighbours' counts and shares take in part of that weight.", "The remaining notes are on the crystal's structure and ground state.", "At its size, the gap in r²SCAN+rVV10 is typically 20 to 40% too narrow, by our tests, and can be under half the real one."]}, "run_times": {"this_property": ["Our DFT code, r²SCAN+rVV10 single point with density of states (10 atoms, 5×5×5 k-mesh, 9×9×9 k-mesh for the density of states): 27 s on 16 vCPUs (Intel Xeon)."]}}